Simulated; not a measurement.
{"property": "capture of carriers at a defect's level", "host": "monoclinic HfO₂", "formula": "HfO2", "space_group": "P2_1/c", "defect": "an interstitial Co", "symbol": "Co_i", "level": "(+1/0)", "method": "Every value is calculated by DFT, and not measured, in our plane-wave PAW DFT code. Each is under its method's name: the screened hybrid HSE06; DD-r²SCAN, which is r²SCAN with a share of 1/ε∞ = 0.22 of unscreened exact exchange; the middle-range hybrid HISS; or plain r²SCAN, whose gap is too narrow. The cell has 144 sites, on r²SCAN's lattice, with one mean-value k-point and smooth cutoffs centred on 510 eV (HSE06 and HISS) and 540 eV (DD-r²SCAN and r²SCAN). Each charge's start came from a search of many sites, shapes and spins in r²SCAN and HSE06. HSE06 relaxed those starts. To find two states that a downhill path joins, one charge's structure is then given the other charge and relaxed. Each method relaxed both states at those spins, and followed each along the line through the minima, with closed shells kept unpolarised. Lower electronic states were searched for at both minima's structures, and not at the other points. The points take a looser SCF tolerance than the default, which moved a test's energy by under 0.2 meV. Where the carrier leaves its orbital on the defect, the difference of the two curves is extended as a straight line. Levels have Kumagai and Oba's correction (Phys. Rev. B 89, 195205), and count from that method's own band edges. The ions beyond the cell are added, as a second vibration that a point charge displaces, to the relaxation energies, Huang–Rhys factors, light, barriers and cross-sections. Cross-sections follow Alkauskas, Yan and Van de Walle (Phys. Rev. B 90, 075202), on each method's anharmonic curves. All take HSE06's electron–phonon coupling with the bands within 26 meV of the edge, uncorrected for the cell's charge, and a point charge's Sommerfeld factor at HSE06's harmonic mean mass. That analysis is by our own code. There is no spin–orbit coupling, dispersion term, vibrational entropy or narrowing of the gap by vibrations.", "lab_check": {"result": "This kind missed most of the marks that were set before it was compared with measurements. Only its levels passed. The figures are HSE06's, mostly for Si, Ge and GaN, and no gate oxide or silicon nitride was checked.", "levels": "Passed in HSE06 and DD-r²SCAN, and missed in the other two. 55 of 57 were found, and missed by 0.13 eV on average (10% of the gap), and by up to 0.67. DD-r²SCAN's missed by 0.13, HISS's by 0.18 and r²SCAN's by 0.28. Differences within a host missed by 0.14 eV, which is 90% of their mean size, though those over 0.2 eV had the right sign in 93% of pairs. The only three in oxides (Ga₂O₃ and ZnO) were all about 0.4 eV too shallow (34 to 71% of their depth). HSE06's gaps of GaN and AlN are 8% too narrow, and the other hybrids' 5 to 16% too wide. Oxides' gaps may be further off.", "relaxation_energies": "Missed. 20 were too large by 0.17 eV on average (53% of the measured mean), as an offset and not a factor, and the other hybrids' were larger still. In GaN about 0.07 eV of that comes from how the measured ones are defined. Changes within a host were good to 28%, and those over 0.1 eV had the right sign in 96% of pairs. Ten phonon energies were 37% too low, largely as they leave out the ions beyond the cell.", "light": "Missed. All 16 energies were too low, by 0.45 eV on average (17%; DD-r²SCAN's missed by 12% and HISS's by 11%) and by up to 1.3 in ZnO, though changes over 0.2 eV within a host all had the right sign. Ten widths in GaN were within 11% on average, but their order was unreliable.", "cross_sections": "Missed badly. 30 of 44 got a value. The 16 that release under three times their relaxation energy were off by a median factor of 10, and by up to 10⁵. The other 14 were off by a median factor of about 6,000, and by up to 10¹⁰ or more, nearly all too low, as were all 7 at attractive centres.", "barriers": "Missed. The cross-sections' own had a value for only 11, which missed by 0.02 eV on average, or as much as their size. Of the 16 classical barriers on the curves, 8 were under 0.1 eV, and the rest were 0.12 to 2.3 eV. So a high barrier or a small cross-section here doesn't show that the real capture is slow."}, "known_error": "A random sample, of 69 levels of 25 defects, was repeated in HSE06 in a cell about twice as large, at one k-point. In gaps over 2 eV the levels moved by 0.3% of the gap on average, the relaxation energies by 1.5% of their mean and the barriers by 5% of theirs. In narrower gaps those were 1.3%, 7% and 27%, the last mostly in a few cases. Cross-sections typically moved under twofold, but at worst by over 10⁵ (in Ge). By the later, fuller set of those repeats, about one in nine distances between the minima, and one in seven Huang–Rhys factors, moved by 10% or more. Searching 26 crossings in all coordinates changed their barriers by about 20% of their mean, and lowered 5 by over 0.1 eV. In a small cell, VASP's HSE06 repeated 172 sums of the two relaxation energies to 0.3% of their mean in the wider gaps, and to 0.5% in the narrower. In one more it ended in another electronic state, and was 55% higher. A barrier that rests on an extended curve is rough. Searching 47 defects again, with three times the random moves, found a state that was over 0.1 eV lower at 5 of their 154 stable charges (3%), all in oxides.", "definitions": "Q is the mass-weighted distance along the straight line from the higher charge's minimum (x = 0) to the lower's (x = 1). A charge's relaxation energy is its energy at the other's structure above its own minimum. Its phonon energy is from the cell's curvature along Q about that minimum, and its Huang–Rhys factor counts the phonons in its relaxation. A barrier on the curves is the least classical energy at which the two states meet, with the carrier at its band's edge. Tunnelling or a crossing off the line can make a real activation energy far lower, and a repulsive centre's field adds to it. Marcus's is (released − λ)²/4λ, for the mean relaxation energy λ, where the two are within twofold. A capture is inverted if it releases more than the final charge's relaxation energy. Light's energies are vertical ones, between the level and that band's edge. They're given where they lie in the gap and both charges keep the carrier on the defect, and don't show that it glows. A width is at half height, for a Gaussian. It takes one vibration along the line for all those in the cell, and so is narrower than they would give wherever soft and stiff ones both take part. A cross-section is for direct capture by many phonons alone, into one final structure, and is the coefficient over √(3kT/m), with the density-of-states mass. It leaves out capture through excited or hydrogen-like states, other vibrations, Auger capture and light, so a real one can be far larger. The carrier is taken to be in its band, though many oxides trap holes by themselves. A host's atom between the sites, with an empty site beside it, has sometimes just swung aside by about 1 Å, with its bonds whole. A small v is a vacancy.", "notes_with_values_in_HSE06_unless_they_name_another_method": ["In this host HSE06 traps a hole with no defect, about 0.11 eV from its band's edge. So a defect binds one only by as much as its level is deeper than that.", "Some of these results are doubtful; see the notes after them."], "band_gap_eV": {"HSE06": 5.72, "DD-r²SCAN": 6.58, "HISS": 6.58, "r²SCAN": 4.59}, "level_above_valence_band_eV": {"HSE06": 4.75, "DD-r²SCAN": 5.39, "HISS": 5.61, "r²SCAN": 3.61}, "distance_between_the_minima_u½Å": {"HSE06": 4.24, "DD-r²SCAN": 4.26, "HISS": 4.2, "r²SCAN": 4.31}, "longest_move_of_an_atom_Å": {"HSE06": 0.4, "DD-r²SCAN": 0.39, "HISS": 0.39, "r²SCAN": 0.42}, "part_of_each_relaxation_energy_from_ions_beyond_the_cell_eV": 0.28, "states": [{"charge": 1, "net_spin_μB": 2, "structure_in_HSE06": "One Co lies between the sites, with 4 O at 2.00 to 2.03 Å and 2 Hf at 2.48 Å.", "relaxation_energy_eV": {"HSE06": 1.03, "DD-r²SCAN": 1.08, "HISS": 1.11, "r²SCAN": 0.96}, "phonon_energy_meV": {"HSE06": 19, "DD-r²SCAN": 20, "HISS": 20, "r²SCAN": 18}, "Huang_Rhys_factor": {"HSE06": 42.0, "DD-r²SCAN": 44.0, "HISS": 44.0, "r²SCAN": 41.0}}, {"charge": 0, "net_spin_μB": 1, "structure_in_HSE06": "One Co lies between the sites, with 5 O at 1.98 to 2.29 Å and 3 Hf at 2.44 to 2.80 Å.", "relaxation_energy_eV": {"HSE06": 1.0, "DD-r²SCAN": 1.14, "HISS": 1.06, "r²SCAN": 0.97}, "phonon_energy_meV": {"HSE06": 21, "DD-r²SCAN": 23, "HISS": 23, "r²SCAN": 21}, "Huang_Rhys_factor": {"HSE06": 37.0, "DD-r²SCAN": 41.0, "HISS": 38.0, "r²SCAN": 37.0}}], "electron_capture": {"reaction": "Co_i(+1) + e⁻ → Co_i(0)", "centre": "attractive", "energy_released_eV": {"HSE06": 0.97, "DD-r²SCAN": 1.19, "HISS": 0.96, "r²SCAN": 0.98}, "barrier_rests_on_an_extended_curve_in": "DD-r²SCAN", "barrier_on_the_curves_eV": {"HSE06": 0.0, "DD-r²SCAN": 0.0, "HISS": 0.0, "r²SCAN": 0.0}, "Marcus's_barrier_eV": {"HSE06": 0.0, "DD-r²SCAN": 0.0, "HISS": 0.0, "r²SCAN": 0.0}, "absorbed_light_that_frees_the_carrier_eV": {"HSE06": 1.99, "DD-r²SCAN": 2.27, "HISS": 2.07, "r²SCAN": 1.93}, "doubts_on_the_cross_section": "A value over 2.7e-14 cm² passes what s-wave scattering allows at 300 K, so it only shows that the capture is very fast.", "direct_multiphonon_cross_section_at_300_K_cm²": {"HSE06": 4.2e-13, "DD-r²SCAN": 3.3e-13, "HISS": 3.6e-13, "r²SCAN": 4.9e-13}, "its_range_among_the_hybrids_in_decades": 0.1, "in_HSE06": {"coupling_eV_per_u½Å": 0.026, "coupling_taken_at": "Co_i(0)", "Sommerfeld_factor_at_300_K": 10.0, "coefficient_at_300_K_cm³_per_s": 3.9e-06, "cross_section_cm²": {"150 K": 9.6e-13, "450 K": 2.4e-13}, "its_activation_energy_near_300_K_eV": -0.03}}, "hole_capture": {"reaction": "Co_i(0) + h⁺ → Co_i(+1)", "centre": "neutral", "energy_released_eV": {"HSE06": 4.75, "DD-r²SCAN": 5.39, "HISS": 5.61, "r²SCAN": 3.61}, "barrier_rests_on_an_extended_curve_in": "HSE06, DD-r²SCAN, HISS and r²SCAN", "barrier_on_the_curves_eV": {"HSE06": "over 2.5", "DD-r²SCAN": "over 2.5", "HISS": "over 2.5", "r²SCAN": "over 2.5"}, "Marcus's_barrier_eV": {"HSE06": "over 2.5", "DD-r²SCAN": "over 2.5", "HISS": "over 2.5", "r²SCAN": 1.81}, "emitted_light_eV": {"HSE06": 3.73, "DD-r²SCAN": 4.31, "HISS": 4.51, "r²SCAN": 2.65}, "its_width_at_0_K_eV": {"HSE06": 0.44, "DD-r²SCAN": 0.45, "HISS": 0.46, "r²SCAN": 0.43}, "absorbed_light_that_frees_the_carrier_eV": {"DD-r²SCAN": 6.53, "r²SCAN": 4.58}, "doubts_on_the_cross_section": "In HSE06 the capture releases over three times its relaxation energy, where one vibration gives far too little, and other routes usually take over. The coupling along the line is very weak, as it is where symmetry forbids it, so other vibrations, or a band just past the edge, may carry the capture.", "direct_multiphonon_cross_section_at_300_K_cm²": {"HSE06": "under 1e-24", "DD-r²SCAN": "under 1e-24", "HISS": "under 1e-24", "r²SCAN": "under 1e-24"}, "in_HSE06": {"coupling_eV_per_u½Å": 0.0029, "coupling_taken_at": "Co_i(0)", "Sommerfeld_factor_at_300_K": 1.0}}, "agreement_between_methods": {"the_level_lies": {"in the gap's upper half": "HSE06, DD-r²SCAN, HISS and r²SCAN"}, "the_lower_barrier_on_the_curves_is": {"the electron's": "HSE06, DD-r²SCAN, HISS and r²SCAN"}, "the_electron's_capture_is": {"not inverted": "HSE06 and HISS", "inverted": "DD-r²SCAN and r²SCAN"}, "the_hole's_capture_is": {"inverted": "HSE06, DD-r²SCAN, HISS and r²SCAN"}, "range_of_λ_among_the_hybrids_as_percent_of_its_mean": 9}, "atoms_in_HSE06": {"orbital_that_takes_the_carrier": "By Löwdin's projections at x = 0.5 and one k-point, which can make like atoms differ, it has 78% on Co1 (mostly d) and 8% on Hf1 (mostly d), and 1% on the half of the atoms that is furthest from the defect.", "bonds_and_near_distances_that_change_most_Å_from_+1_to_0": ["O5–Co1 2.618 → 2.285", "O2–Co1 2.001 → 2.190", "Hf3–Co1 2.923 → 2.804", "Hf1–O8 2.082 → 2.169", "O6–Hf4 2.186 → 2.102", "Hf1–O7 2.094 → 2.165"], "columns": "atom | place at x = 0, in Å from the defect's middle | move to x = 1, in Å | moments at x = 0 and 1, in μB | Bader charges likewise", "nearest_atoms": ["Co1 | 0.00 0.00 0.00 | -0.23 -0.30 -0.14 | 1.87 1.33 | 0.76 0.40", "O1 | 0.52 -1.74 -0.85 | 0.07 -0.17 -0.11 | 0.03 0.01 | -1.36 -1.35", "O2 | -0.52 1.74 0.85 | 0.04 -0.07 -0.05 | 0.03 0.02 | -1.36 -1.36", "O3 | 0.00 -0.89 1.83 | -0.04 -0.03 0.01 | 0.03 0.01 | -1.36 -1.36", "O4 | 0.00 0.89 -1.83 | -0.04 -0.01 -0.01 | 0.03 0.01 | -1.36 -1.36", "Hf1 | 1.82 -0.22 -1.66 | -0.06 0.04 0.11 | -0.02 -0.19 | 2.69 2.57", "Hf2 | -1.82 0.22 1.66 | 0.03 0.02 -0.01 | -0.02 -0.04 | 2.69 2.65", "O5 | -2.30 -1.25 0.13 | 0.00 0.00 -0.02 | 0.02 0.01 | -1.41 -1.40", "O6 | 2.30 1.25 -0.13 | 0.11 0.06 0.00 | 0.02 -0.02 | -1.41 -1.41", "Hf3 | 1.26 -2.41 1.08 | -0.02 0.04 -0.04 | 0.00 -0.04 | 2.77 2.73", "O7 | 0.95 -0.87 -3.45 | 0.00 0.03 0.01 | 0.00 0.00 | -1.36 -1.36", "O8 | 3.31 -1.37 -2.56 | -0.01 0.02 0.03 | 0.00 -0.01 | -1.40 -1.41", "Hf4 | 3.90 2.38 -1.09 | 0.02 0.01 -0.01 | 0.00 -0.01 | 2.77 2.77"]}, "curves_in_HSE06": {"columns": "x | Q in u½Å | the cell's energy in eV above its own minimum, of Co_i(+1) | of Co_i(0). Brackets mark a point that the curve leaves out, as one charge's electrons are changing their state there or before it, and a dash one that wasn't obtained.", "points": ["-1.65 | -7.01 | 2.625 | –", "-1.24 | -5.27 | 1.416 | –", "-0.84 | -3.57 | 0.620 | (1.518)", "-0.43 | -1.81 | 0.151 | (1.132)", "0.00 | 0.00 | 0.000 | 0.714", "0.25 | 1.06 | 0.049 | 0.459", "0.50 | 2.12 | 0.191 | 0.225", "0.75 | 3.18 | 0.423 | 0.060", "1.00 | 4.24 | 0.742 | 0.000", "1.39 | 5.88 | (1.376) | 0.157", "1.75 | 7.43 | – | 0.613", "2.12 | 8.99 | – | 1.412", "2.50 | 10.60 | – | 2.620"]}, "host_crystal": {"primitive_cell_Å": ["5.1136 0.0000 -0.0068", "0.0000 5.1816 0.0000", "-0.8647 0.0000 5.2237"], "supercell_matrix": [[-1, 2, -1], [1, 2, 1], [2, -1, -1]], "nearest_image_Å": 12.4, "means_over_directions_in_r²SCAN": {"optical_permittivity": 4.55, "static_permittivity": 17.6, "mean_longitudinal_optical_phonon_meV": 83}, "masses_of_one_band_and_valley_in_HSE06": {"electron": {"density_of_states": 1.6, "harmonic_mean": 1.3}, "hole": {"density_of_states": 3.1, "harmonic_mean": 2.7}}}, "notes_on_the_results": {"notes_with_values_in_HSE06_unless_they_name_another_method": ["This Co_i(0) lies 0.10 eV above the lowest that was found at that charge, and so is metastable. The level between the two charges' lowest states is at 4.66 eV from the valence band's edge.", "At the other charge's structure Co_i(0) has a lower electronic state than the one whose values are given: by 0.09 eV in DD-r²SCAN (net spin 1 μB).", "In DD-r²SCAN the carrier changes its orbital on the defect between the minima. The curves keep to one orbital, so barriers beyond that change are less sure."]}, "run_times": ["HSE06 relaxation and search for lower electronic states in our DFT code, 4 runs (145 atoms): 45 to 63 s each on one H200.", "HSE06 in our DFT code: both charges' relaxations, the points of both curves, and the searches for lower electronic states (145 atoms): 419 s on one H200.", "HSE06 relaxation of the perfect supercell, and band edges in the primitive cell, in our DFT code (144 atoms): 19 s on one H200.", "HSE06 electron–phonon couplings with the band edges in our DFT code (145 atoms): 135 s on one H200.", "DD-r²SCAN in our DFT code: both charges' relaxations, the points of both curves, and the searches for lower electronic states (145 atoms): 556 s on one H200.", "DD-r²SCAN relaxation of the perfect supercell, and band edges in the primitive cell, in our DFT code (144 atoms): 17 s on one H200.", "HISS in our DFT code: both charges' relaxations, the points of both curves, and the searches for lower electronic states (145 atoms): 506 s on one H200.", "HISS relaxation of the perfect supercell, and band edges in the primitive cell, in our DFT code (144 atoms): 49 s on one H200.", "r²SCAN in our DFT code: both charges' relaxations, the points of both curves, and the searches for lower electronic states (145 atoms): 1,685 s on 32 vCPUs (Intel Xeon).", "r²SCAN relaxation of the perfect supercell, and band edges in the primitive cell, in our DFT code (144 atoms): 20 s on 32 vCPUs (AMD EPYC)."]}